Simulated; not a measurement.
{"formula": "Ca3Rh2Si2", "space_group": "Pbcm", "property": "plasma frequency and Fermi velocity", "method": {"name": "r²SCAN", "program": "The DFT code and BoltzTraP2 26.3.1", "known_error": "In our tests on 28 metals, its plasma frequencies missed the measured ones by 13% in the median and were mostly too high, most of all in the magnets Fe and FeSn, at 1.7 and 2.6 times the measured."}, "notes": ["BoltzTraP2 interpolated the bands from 8050 irreducible k-points. The sums over the Fermi surface are at 300 K, without spin–orbit coupling. The plasma frequency is Drude's, unscreened. All electrons are taken to have one mean free path λ, which isn't calculated. Correlations that make electrons heavier are left out."], "structure": {"cell": {"a": 5.766, "b": 7.632, "c": 13.317}, "sites": [["Ca", "4d", 0.1362, 0.2274, 0.25], ["Ca", "8e", 0.3665, 0.6097, 0.6004], ["Rh", "8e", 0.1359, 0.5243, 0.0898], ["Si", "4c", 0.0859, 0.25, 0], ["Si", "4d", 0.3353, 0.5785, 0.25]], "relaxed_in": "r²SCAN", "starting_structure": "a calculated one from the Alexandria database"}, "values": {"plasma_frequency_eV": 1.79, "rms_fermi_velocity_1e5_m_per_s": 2.73, "resistivity_times_mean_free_path_1e-16_ohm_m2": 47.4, "lowest_plasma_frequency_eV": 0.85, "highest_plasma_frequency_eV": 2.26, "resistivity_times_mean_free_path_along_best_axis_1e-16_ohm_m2": 34.3, "resistivity_times_mean_free_path_along_worst_axis_1e-16_ohm_m2": 131}, "ground_state": {"method": "r²SCAN", "program": "dft", "energy_above_hull_meV_per_atom": 0, "magnetic_order": "none"}, "notes_on_the_results": {"notes": ["The plasma frequency is 2.26 eV along b, 1.95 along c and 0.85 along a, with a root mean square of 1.79. On their own k-mesh, these sums have 0.34 states per eV and atom at the Fermi level.", "The resistivity times λ is 34.3 × 10⁻¹⁶ Ω m² along b, 37.8 along c and 131 along a, with a harmonic mean of 47.4."]}, "run_times": {"this_property": ["r²SCAN single point with band energies, 29 runs (28 atoms, 105 k-points): from 24 s (bands at 32 k-points) to 3.5 min (bands at 671 k-points) on 16 vCPUs, summing to 53 min.", "BoltzTraP2, band interpolation and Boltzmann transport, 6 runs (28 atoms, 8 bands): from 2 s (32 irreducible k-points) to 59 s (3,008 irreducible k-points) on 4 vCPUs (AMD EPYC), summing to 78 s.", "BoltzTraP2, band interpolation and Boltzmann transport (28 atoms, 8 bands, 8,050 irreducible k-points): 3.8 min on 32 vCPUs (AMD EPYC).", "Together these used 16 vCPU-hours."]}}